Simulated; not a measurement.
{"formula": "CaV4O8", "space_group": "C2/m", "property": "Bader charges", "method": {"name": "r²SCAN+U (U = 1 eV on V), with Bader's analysis of the density", "program": "our DFT code", "known_error": "In our tests on over 100 crystals, our DFT code's and VASP's mean charges of an element differed by 0.01 e in the median, and by about 0.3 e at most, in perchlorates, where our DFT code's match a calculation with all the electrons."}, "notes": ["Sites are numbered by element in the order of the structure's list, and are given only where an element's atoms differ by 0.05 e or more.", "A Bader charge is not an oxidation state: in a salt it's usually smaller, and in an alloy it also counts how the atoms share the space.", "Our own script averages the atoms' charges, and gives any maximum of the density on a bond between two like atoms of a non-metal or metalloid to those atoms.", "The remaining notes are on the crystal's structure and ground state.", "In our tests on oxides, the gap in r²SCAN with a U missed measured ones by 0.5 eV on average, and was about as often too wide as too narrow.", "r²SCAN+U can choose the wrong magnetic order, or give one to a crystal that really has none."], "caution": "The crystal's structure or ground state is in some doubt; see the notes after the results.", "structure": {"cell": {"a": 10.045, "b": 5.923, "c": 7.488, "beta": 132.26}, "sites": [["Ca", "2a", 0, 0, 0], ["V", "4h", 0, 0.2411, 0.5], ["V", "4i", 0.2814, 0, 0.5439], ["O", "4i", 0.0074, 0, 0.326], ["O", "4i", 0.512, 0, 0.6908], ["O", "8j", 0.2341, 0.2408, 0.313]], "relaxed_in": "r²SCAN+U (U = 1 eV on V)", "starting_structure": "a calculated one from the Alexandria database"}, "values": {"mean_charges_e": {"Ca": 1.66, "V": 2.05, "O": -1.23}, "charges_of_unlike_sites_e": {"V1": 1.97, "V2": 2.13, "O1": -1.27, "O2": -1.16, "O3": -1.25}, "mean_basin_volumes_Å3": {"Ca": 13.2, "V": 7.5, "O": 15.1}}, "ground_state": {"method": "r²SCAN+U", "program": "our DFT code", "energy_above_hull_meV_per_atom": 90, "magnetic_order": "ferromagnetic", "kind_of_order_is_decided_in_this_method": false}, "notes_on_the_results": {"notes": ["The remaining notes are on the crystal's structure and ground state.", "The magnetic order is undecided, since the lowest states are too close to rank with confidence."]}, "run_times": {"this_property": ["Our DFT code, r²SCAN+U single point with Bader charges (13 atoms, 240 k-points, spin-polarised): 25 s on 16 vCPUs (AMD EPYC)."]}}